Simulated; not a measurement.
{"formula": "Cu5Ge", "space_group": "R32", "property": "plasma frequency and Fermi velocity", "method": {"name": "r²SCAN", "program": "The DFT code and BoltzTraP2 26.3.1", "known_error": "In our tests on 28 metals, its plasma frequencies missed the measured ones by 13% in the median and were mostly too high, most of all in the magnets Fe and FeSn, at 1.7 and 2.6 times the measured."}, "notes": ["BoltzTraP2 interpolated the bands from 891 irreducible k-points. The sums over the Fermi surface are at 300 K, without spin–orbit coupling. The plasma frequency is Drude's, unscreened. All electrons are taken to have one mean free path λ, which isn't calculated. Correlations that make electrons heavier are left out."], "values": {"plasma_frequency_eV": 6.32, "rms_fermi_velocity_1e5_m_per_s": 7.91, "resistivity_times_mean_free_path_1e-16_ohm_m2": 10.4, "lowest_plasma_frequency_eV": 6.32, "highest_plasma_frequency_eV": 6.33, "resistivity_times_mean_free_path_along_best_axis_1e-16_ohm_m2": 9.88, "resistivity_times_mean_free_path_along_worst_axis_1e-16_ohm_m2": 11.5}, "structure": {"cell": {"a": 4.46, "c": 12.546}, "sites": [["Cu", "6c", 0, 0, 0.1667], ["Cu", "9d", 0.3321, 0, 0], ["Ge", "3b", 0, 0, 0.5]], "relaxed_in": "r²SCAN", "starting_structure": "a calculated one, made by putting other elements into a structure from the Materials Project or the Crystallography Open Database and relaxing it with the learned potential PET-OMat"}, "ground_state": {"method": "r²SCAN", "program": "dft", "energy_above_hull_meV_per_atom": 9, "magnetic_order": "none"}, "notes_on_the_results": {"notes": ["The plasma frequency is 6.32 eV in the ab plane and 6.33 along c, with a root mean square of 6.32.", "The resistivity times λ is 9.88 × 10⁻¹⁶ Ω m² in the ab plane and 11.5 along c, with a harmonic mean of 10.4."]}, "run_times": {"this_property": ["r²SCAN single point with band energies, 4 runs (6 atoms, 9×9×9 k-mesh): from 17 s (bands at 146 k-points) to 26 s (bands at 320 k-points) on 4 vCPUs (AMD EPYC), summing to 90 s.", "r²SCAN single point with band energies (6 atoms, 9×9×9 k-mesh, bands at 891 k-points): 12 s on 16 vCPUs (AMD EPYC).", "BoltzTraP2, band interpolation and Boltzmann transport, 3 runs (6 atoms, 4 bands): from 11 s (146 irreducible k-points) to 16 s (891 irreducible k-points) on 4 vCPUs (AMD EPYC), summing to 39 s.", "Together these used 12 vCPU-minutes."]}}